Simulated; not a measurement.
{"formula": "Pr4C2Cl5", "space_group": "Immm", "property": "plasma frequency and Fermi velocity", "method": {"name": "r²SCAN", "program": "Our DFT code and BoltzTraP2 26.3.1", "known_error": "In our tests on 28 metals, its plasma frequencies missed the measured ones by 13% in the median and were mostly too high, most of all in the magnets Fe and FeSn, at 1.7 and 2.6 times the measured."}, "notes": ["BoltzTraP2 interpolated the bands from 359 irreducible k-points. The sums over the Fermi surface are at 300 K, without spin–orbit coupling. The plasma frequency is Drude's, unscreened. All electrons are taken to have one mean free path λ, which isn't calculated. Correlations that make electrons heavier are left out.", "The remaining notes are on the crystal's structure and ground state.", "Pr is calculated as trivalent, with its 4f electrons held in the core, so their moment and levels are left out. Its PAW file is pslibrary's, regenerated with an added f projector that was set by agreement with VASP."], "caution": "Some of these results are doubtful; see the notes after them.", "structure": {"cell": {"a": 3.909, "b": 7.878, "c": 17.403}, "sites": [["Pr", "4g", 0, 0.2865, 0], ["Pr", "4i", 0, 0, 0.3281], ["C", "4i", 0, 0, 0.4595], ["Cl", "2b", 0, 0.5, 0.5], ["Cl", "8l", 0, 0.2263, 0.1678]], "relaxed_in": "r²SCAN", "starting_structure": "a calculated one from the Materials Project"}, "values": {"plasma_frequency_eV": 1.97, "rms_fermi_velocity_1e5_m_per_s": 4.31, "resistivity_times_mean_free_path_1e-16_ohm_m2": 63.7, "lowest_plasma_frequency_eV": 0.41, "highest_plasma_frequency_eV": 3.26, "resistivity_times_mean_free_path_along_best_axis_1e-16_ohm_m2": 24.1, "resistivity_times_mean_free_path_along_worst_axis_1e-16_ohm_m2": 571}, "ground_state": {"method": "r²SCAN", "program": "our DFT code", "energy_above_hull_meV_per_atom": 0, "magnetic_order_without_4f_moments": "none"}, "notes_on_the_results": {"notes": ["The plasma frequency is 3.26 eV along a, 0.90 along b and 0.41 along c, with a root mean square of 1.97. On their own k-mesh, these sums have 0.19 states per eV and atom at the Fermi level.", "The resistivity times λ is 24.1 × 10⁻¹⁶ Ω m² along a, 261 along b and 571 along c, with a harmonic mean of 63.7.", "Its free electrons move almost only along one direction. Such a metal often opens a gap by a Peierls distortion, which needs a larger cell or less symmetry than the relaxation allows.", "The remaining notes are on the crystal's structure and ground state.", "Learned potentials relaxed some other structures of this formula and put them higher, and DFT didn't calculate them, so one may still be lower."]}, "run_times": {"this_property": ["Our DFT code, r²SCAN single point with band energies, 5 runs (11 atoms, 200 k-points): from 10 s (bands at 60 k-points) to 17 s (bands at 359 k-points) on 16 vCPUs, summing to 71 s.", "BoltzTraP2, band interpolation and Boltzmann transport, 3 runs (11 atoms, 5 bands): from 3 s (60 irreducible k-points) to 3 s (359 irreducible k-points) on 4 vCPUs (AMD EPYC), summing to 9 s.", "Together these used 20 vCPU-minutes."]}}